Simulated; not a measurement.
{"formula": "LaNb2O6Cl", "space_group": "Pnma", "property": "relaxed structure and formation energy", "method": {"name": "r²SCAN", "program": "dft", "known_error": "On oxides and halides in our tests, it missed measured formation enthalpies by 0.07 eV per atom and volumes by 1% on average. Its competing phases and elements may have used any of our builds. Put on one zero, their energies agreed within 0.13 meV per atom in nine of ten, but about one magnetic run in fifty ended in another state."}, "notes": ["A learned potential took the relaxation's first steps, and DFT finished it. No distortion of lower symmetry was looked for, except any that an order of spins or orbitals brings, so the crystal may be unstable against one.", "The hull is built from a list of measured and predicted phases of these elements, in the same method. Most of those were relaxed by a learned potential and then loosely by DFT, which in a few left the potential's cell as it was.", "In our tests the cohesive energies of 22 transition metals missed by 0.4 eV per atom on average, and a compound carries its elements' errors in proportion.", "A label such as Nb1 counts that element's sites, in the structure's order.", "The formation energy is relative to double hcp La, bcc Nb, O₂ molecules and Cl₂ molecules.", "Our list of phases has no other structure of this formula, so none was compared.", "In a wide-gap oxide of Ti, V, Nb, Ta, Mo or W, the gap in r²SCAN is typically 0 to 15% below the measured edge of absorption, by our tests."], "values": {"formation_energy_eV_per_atom": -3.09, "energy_above_hull_meV_per_atom": 5, "cohesive_energy_eV_per_atom": 6.6, "band_gap_eV": 3.23, "gap_is_direct": true, "least_direct_gap_eV": 3.23, "density_g_per_cm3": 5.03, "volume_Å3_per_atom": 15.05, "magnetic_order": "none", "dimensions_of_bonding": 3, "is_polar": false, "nearest_neighbours_Å": {"Nb–O": 1.77, "La–O": 2.32, "Nb–Cl": 2.86}, "neighbours": {"La": "6 O at 2.32 to 2.70 Å and 2 Cl at 2.92 and 2.97 Å [1 more O at 3.24 Å]", "Nb1": "6 O (2 at 1.95 and 4 at 1.99 Å) [NbO₆ octahedron, angles 85 to 95°]", "Nb2": "5 O (1 at 1.77, 2 at 1.98 and 2 at 2.01 Å) and 1 Cl at 2.86 Å [NbO₅Cl octahedron, uneven bonds, angles 76 to 101°]", "O1": "1 Nb at 1.77 Å and 1 La at 2.32 Å", "O2, O3 and O4": "2 Nb at 1.95 to 2.01 Å (136 to 140° apart) and 1 La at 2.54 to 2.70 Å", "Cl": "1 Nb at 2.86 Å and 2 La at 2.92 and 2.97 Å"}, "shortest_distances_of_other_pairs_Å": {"La–Nb": 3.63, "Nb–Nb": 3.66}, "lowest_mixture_of_other_formulas": [{"formula": "LaNb3O9", "space_group": "P2_1/m", "share_of_atoms": 0.867, "formation_energy_eV_per_atom": -3.14, "structure_is_from": "Alexandria"}, {"formula": "LaCl3", "space_group": "P6_3/m", "share_of_atoms": 0.133, "formation_energy_eV_per_atom": -2.794, "structure_is_from": "the Materials Project"}], "energy_above_that_mixture_meV_per_atom": 5}, "structure": {"cell": {"a": 9.814, "b": 7.314, "c": 8.386}, "sites": [["La", "4c", 0.179, 0.25, 0.31], ["Nb", "4a", 0, 0, 0], ["Nb", "4c", 0.2627, 0.25, 0.7661], ["O", "4c", 0.1685, 0.25, 0.5861], ["O", "4c", 0.4957, 0.25, 0.4203], ["O", "8d", 0.1053, 0.5561, 0.1971], ["O", "8d", 0.1726, 0.0488, 0.884], ["Cl", "4c", 0.3944, 0.25, 0.0699]], "relaxed_in": "r²SCAN", "before_relaxation": {"source": "a calculated one from the Materials Project", "space_group": "Pnma", "cell": {"a": 9.957, "b": 7.408, "c": 8.438}, "sites": [["La", "4c", 0.1776, 0.25, 0.31], ["Nb", "4a", 0, 0, 0], ["Nb", "4c", 0.2643, 0.25, 0.7678], ["O", "4c", 0.1708, 0.25, 0.5842], ["O", "4c", 0.4968, 0.25, 0.4201], ["O", "8d", 0.1041, 0.5549, 0.2001], ["O", "8d", 0.1738, 0.0483, 0.8853], ["Cl", "4c", 0.3948, 0.25, 0.0733]]}}, "notes_on_the_results": {"notes": ["Through its 6 O and 2 Cl, La shares edges with 4 Nb, and corners with 2 La and 5 Nb. Through its 6 O, Nb1 shares edges with 2 La, and corners with 2 La and 6 Nb (Nb–O–Nb 136 to 140°). Through its 5 O and 1 Cl, Nb2 shares edges with 2 La, and corners with 3 La and 4 Nb (Nb–O–Nb 136 to 139°).", "The relaxed crystal is itself among the listed phases, one from the Materials Project, and the Materials Project or the COD lists a sample in its space group.", "No moments survive from a start with parallel spins.", "The band gap is direct, at Γ."]}, "run_times": {"relaxation_and_ground_state": ["The learned potential PET-MAD, first guess at the structure, which DFT may not use (40 atoms): 16 s on 4 vCPUs (AMD EPYC).", "r²SCAN single point, 2 runs (40 atoms): 17 s (16 k-points, spin-polarised) and 17 s (72 k-points) on 16 vCPUs (AMD EPYC).", "r²SCAN relaxation (40 atoms, 16 k-points, 6 steps): 23 s on 16 vCPUs (AMD EPYC).", "r²SCAN single point with band energies (40 atoms, 16 k-points, bands at 42 k-points): 21 s on 16 vCPUs (AMD EPYC).", "r²SCAN single point with band energies (40 atoms, 16 k-points, bands at 4 k-points): 31 s on 4 vCPUs (AMD EPYC).", "Together these used 24 vCPU-minutes."]}}